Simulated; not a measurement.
{"formula": "DyZn5Al3", "space_group": "I4/mmm", "property": "relaxed structure and formation energy", "method": {"name": "r²SCAN", "program": "our DFT code", "known_error": "On compounds of trivalent lanthanides with 4f in the core in our tests, it missed measured volumes by 1.5% and five formation enthalpies by 0.1 eV per atom on average. Its competing phases and elements may have used any of our builds. Put on one zero, their energies agreed within 0.13 meV per atom in nine of ten, but about one magnetic run in fifty ended in another state."}, "notes": ["A learned potential took the relaxation's first steps, and DFT finished it. No distortion of lower symmetry was looked for, except any that an order of spins or orbitals brings, so the crystal may be unstable against one.", "The hull is built from a list of measured and predicted phases of these elements, in the same method. Most of those were relaxed by a learned potential and then loosely by DFT, which in a few left the potential's cell as it was.", "The states at the Fermi level are averaged over about 0.1 eV.", "A label such as Dy1 counts that element's sites, in the structure's order.", "Our list of phases has no other structure of this formula, so none was compared.", "Dy is calculated as trivalent, with its 4f electrons held in the core, so their moment and levels are left out. Its PAW file is pslibrary's, regenerated with an added f projector that was set by agreement with VASP.", "Holding 4f in the core leaves false steps in formation energy from one lanthanide to the next. The energy above the hull mostly cancels these steps. A frozen 4f shell overstates the lanthanides' contraction."], "structure": {"cell": {"a": 8.483, "c": 16.402}, "sites": [["Dy", "4c", 0, 0.5, 0], ["Dy", "4e", 0, 0, 0.2198], ["Zn", "8h", 0.3474, 0.3474, 0], ["Zn", "16m", 0.1631, 0.1631, 0.0791], ["Zn", "16n", 0, 0.3491, 0.1733], ["Al", "8f", 0.25, 0.25, 0.25], ["Al", "16n", 0, 0.2327, 0.3618]], "relaxed_in": "r²SCAN", "before_relaxation": {"source": "a calculated one from the Open Quantum Materials Database", "space_group": "I4/mmm", "cell": {"a": 8.539, "c": 16.617}, "sites": [["Dy", "4c", 0, 0.5, 0], ["Dy", "4e", 0, 0, 0.221], ["Zn", "8h", 0.3472, 0.3472, 0], ["Zn", "16m", 0.1616, 0.1616, 0.0786], ["Zn", "16n", 0, 0.349, 0.1733], ["Al", "8f", 0.25, 0.25, 0.25], ["Al", "16n", 0, 0.2316, 0.3621]]}}, "values": {"formation_energy_eV_per_atom": -0.268, "energy_above_hull_meV_per_atom": 14, "band_gap_eV": 0.0, "states_at_fermi_level_per_eV_per_atom": 0.21, "unenhanced_sommerfeld_coefficient_mJ_per_K2_per_mol_of_atoms": 0.5, "density_g_per_cm3": 6.42, "volume_Å3_per_atom": 16.39, "magnetic_order_without_4f_moments": "none", "dimensions_of_bonding": 3, "is_polar": false, "nearest_neighbours_Å": {"Zn–Zn": 2.56, "Zn–Al": 2.61, "Dy–Zn": 3.02}, "neighbours": {"Dy1": "16 Zn (4 at 3.12, 4 at 3.22 and 8 at 3.43 Å) and 4 Al at 3.21 Å", "Dy2": "8 Zn (4 at 3.02 and 4 at 3.06 Å) and 8 Al (4 at 3.04 and 4 at 3.05 Å)", "Zn1": "4 Zn (2 at 2.56 and 2 at 2.59 Å), 4 Al at 2.70 Å and 2 Dy at 3.22 Å", "Zn2": "6 Zn at 2.56 to 2.77 Å, 3 Al (1 at 2.99 and 2 at 3.14 Å) and 3 Dy (1 at 3.02 and 2 at 3.43 Å)", "Zn3": "5 Zn (1 at 2.56, 2 at 2.61 and 2 at 3.10 Å), 5 Al (2 at 2.61, 2 at 2.67 and 1 at 3.25 Å) and 2 Dy at 3.06 and 3.12 Å [distorted icosahedron]", "Al1": "6 Zn (4 at 2.61 and 2 at 2.99 Å), 4 Al at 2.81 Å and 2 Dy at 3.04 Å [distorted icosahedron]", "Al2": "7 Zn (4 at 2.67 to 2.70 and 3 at 3.14 to 3.25 Å), 4 Al (2 at 2.79 and 2 at 2.81 Å) and 2 Dy at 3.05 and 3.21 Å"}, "lowest_mixture_of_other_formulas": [{"formula": "Dy2Zn16Al", "space_group": "R3m", "share_of_atoms": 0.528, "formation_energy_eV_per_atom": -0.288, "structure_is_from": "Alexandria"}, {"formula": "DyZn2Al2", "space_group": "I4/mmm", "share_of_atoms": 0.278, "formation_energy_eV_per_atom": -0.469, "structure_is_by_analogy": true}, {"formula": "Al", "share_of_atoms": 0.194}], "energy_above_that_mixture_meV_per_atom": 14}, "notes_on_the_results": {"notes": ["The formation energy is relative to hcp Dy (taken without spin, though weak 5d moments would lower that metal by about 20 meV per atom in r²SCAN with 4f frozen), hcp Zn and fcc Al.", "No lower state came from starting with parallel spins."]}, "run_times": {"relaxation_and_ground_state": ["The learned potential PET-OMat, first guess at the structure, which DFT may not use (36 atoms): 13 s on 4 vCPUs (AMD EPYC).", "Our DFT code, r²SCAN single point (36 atoms, 16 k-points, spin-polarised): 37 s on 4 vCPUs (AMD EPYC).", "Our DFT code, r²SCAN single point, 4 runs (36 atoms): from 7 s (75 k-points, light settings) to 17 s (147 k-points) on 16 vCPUs (AMD EPYC), summing to 51 s.", "Our DFT code, r²SCAN relaxation, 2 runs (36 atoms): 23 s (75 k-points, 6 steps) and 23 s (147 k-points, 4 steps) on 16 vCPUs (AMD EPYC).", "Our DFT code, r²SCAN single point with band energies (36 atoms, 75 k-points, bands at 61 k-points): 32 s on 16 vCPUs (AMD EPYC).", "Together these used 38 vCPU-minutes."]}}